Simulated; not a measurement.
{"formula": "Hg2CrTa2S6", "space_group": "C2/m", "property": "relaxed structure and formation energy", "method": {"name": "r²SCAN+rVV10", "program": "our DFT code", "known_error": "On layered crystals in our tests, it missed measured formation enthalpies by 0.08 eV per atom and volumes by 1.9% on average. Its competing phases and elements may have used any of our builds. Put on one zero, their energies agreed within 0.13 meV per atom in nine of ten, but about one magnetic run in fifty ended in another state."}, "notes": ["A learned potential took the relaxation's first steps, and DFT finished it. No distortion of lower symmetry was looked for, except any that an order of spins or orbitals brings, so the crystal may be unstable against one.", "The values with spin–orbit coupling rest on a further run, with no atom moved and the spins started along c. All the others leave it out. In our tests on six compounds, our DFT code and VASP differed by 0.01 eV per atom on average in the coupling's effect on the formation energy.", "The hull is built from a list of measured and predicted phases of these elements, in the same method. Most of those were relaxed by a learned potential and then loosely by DFT, which in a few left the potential's cell as it was.", "In our tests the cohesive energies of 22 transition metals missed by 0.4 eV per atom on average, and a compound carries its elements' errors in proportion.", "The states at the Fermi level are averaged over about 0.1 eV.", "A label such as S1 counts that element's sites, in the structure's order.", "Our list of phases has no other structure of this formula, so none was compared.", "Without a U, r²SCAN+rVV10 can turn an insulating sulfide or selenide with moments into a metal, as r²SCAN did GaV₄S₈ in our tests, though most such metals had no gap in HSE06 either.", "r²SCAN+rVV10 can give a metal moments that are too large, or that the real one lacks, and can choose the wrong order."], "caution": "Some of these results are doubtful; see the notes after them.", "structure": {"cell": {"a": 5.826, "b": 10.086, "c": 8.834, "beta": 104.33}, "sites": [["Hg", "4g", 0, 0.1748, 0], ["Cr", "2c", 0, 0, 0.5], ["Ta", "4h", 0, 0.3331, 0.5], ["S", "4i", 0.2616, 0, 0.329], ["S", "8j", 0.2275, 0.1633, 0.672]], "relaxed_in": "r²SCAN+rVV10", "before_relaxation": {"source": "a calculated one from the Alexandria database", "space_group": "C2/m", "cell": {"a": 5.817, "b": 10.073, "c": 9.632, "beta": 102.63}, "sites": [["Hg", "4g", 0, 0.1698, 0], ["Cr", "2c", 0, 0, 0.5], ["Ta", "4h", 0, 0.3333, 0.5], ["S", "4i", 0.2671, 0, 0.3422], ["S", "8j", 0.2195, 0.1625, 0.6582]]}}, "values": {"formation_energy_eV_per_atom": -0.859, "energy_above_hull_meV_per_atom": 86, "cohesive_energy_eV_per_atom": 4.53, "band_gap_eV": 0.0, "states_at_fermi_level_per_eV_per_atom": 0.22, "unenhanced_sommerfeld_coefficient_mJ_per_K2_per_mol_of_atoms": 0.51, "density_g_per_cm3": 6.65, "volume_Å3_per_atom": 22.86, "magnetic_order": "ferromagnetic", "kind_of_order_is_decided_in_this_method": false, "net_moment_μB_per_formula_unit": 1.98, "formation_energy_with_spin_orbit_eV_per_atom": -0.843, "band_gap_with_spin_orbit_eV": 0.0, "states_at_fermi_level_with_spin_orbit_per_eV_per_atom": 0.22, "dimensions_of_bonding": 2, "is_polar": false, "nearest_neighbours_Å": {"Cr–S": 2.4, "Ta–S": 2.45, "Hg–Hg": 3.28}, "neighbours": {"Hg": "3 Hg (2 at 3.28 and 1 at 3.53 Å)", "Cr": "6 S at 2.40 Å [CrS₆ octahedron, angles 86 to 94°]", "Ta": "6 S at 2.45 Å [TaS₆ octahedron]", "S1": "1 Cr at 2.40 Å and 2 Ta at 2.45 Å", "S2": "1 Cr at 2.40 Å and 2 Ta at 2.45 Å"}, "shortest_distances_of_other_pairs_Å": {"Cr–Ta": 3.36, "Ta–Ta": 3.36}, "lowest_mixture_of_other_formulas": [{"formula": "HgTaS2", "space_group": "C2", "share_of_atoms": 0.436, "formation_energy_eV_per_atom": -0.924, "structure_is_from": "Alexandria"}, {"formula": "HgCr2S4", "space_group": "Fd-3m", "share_of_atoms": 0.255, "formation_energy_eV_per_atom": -0.862, "structure_is_from": "the Materials Project"}, {"formula": "CrTa4S8", "space_group": "P6_3/mmc", "share_of_atoms": 0.236, "formation_energy_eV_per_atom": -1.288, "structure_is_by_analogy": true}, {"formula": "HgS", "space_group": "P3_221", "share_of_atoms": 0.073, "formation_energy_eV_per_atom": -0.242, "structure_is_from": "the Materials Project"}], "energy_above_that_mixture_meV_per_atom": 86}, "notes_on_the_results": {"notes": ["Through its 6 S, Cr shares edges with 6 Ta. Through its 6 S, Ta shares edges with 3 Cr and 3 Ta. That count leaves out Hg.", "The strongest bonds, judged by their lengths, form layers, and the shortest contact between those is Hg–S at 3.36 Å.", "The formation energy is relative to solid Hg, antiferromagnetic bcc Cr, bcc Ta and orthorhombic S₈.", "The magnetic order is undecided, since the lowest states are too close to rank with confidence."]}, "run_times": {"relaxation_and_ground_state": ["The learned potential PET-OMat, first guess at the structure, which DFT may not use (11 atoms): 10 s on 4 vCPUs (AMD EPYC).", "Our DFT code, r²SCAN+rVV10 single point (11 atoms, 40 k-points, spin-polarised): 24 s on 4 vCPUs (Intel Xeon).", "Our DFT code, r²SCAN+rVV10 single point, 14 runs (light settings): from 7 s (11 atoms, 192 k-points) to 45 s (44 atoms, 48 k-points, spin-polarised) on 16 vCPUs, summing to 4.5 min.", "Our DFT code, r²SCAN+rVV10 relaxation, 5 runs (spin-polarised): from 30 s (11 atoms, 375 k-points, 2 steps) to 66 s (22 atoms, 243 k-points, 4 steps) on 16 vCPUs (Intel Xeon), summing to 3.8 min.", "Our DFT code, r²SCAN+rVV10 single point with band energies, 3 runs (11 atoms, 486 k-points, spin-polarised): from 29 s (bands at 270 k-points) to 54 s (bands at 10 k-points) on 16 vCPUs (Intel Xeon), summing to 2.0 min.", "Our DFT code, r²SCAN+rVV10 single point with density of states (11 atoms, 81 k-points, 648-point k-mesh for the density of states, spin-polarised): 23 s on 16 vCPUs (Intel Xeon).", "Our DFT code, r²SCAN+rVV10+SOC single point with density of states (11 atoms, 81 k-points, 648-point k-mesh for the density of states): 1.8 min on 16 vCPUs (Intel Xeon).", "Together these used 3.4 vCPU-hours."]}}